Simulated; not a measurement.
{"material": "AlN with Y on 8.33% of the cation sites, as a (0001) film at +3% biaxial strain", "series": ["AlN with 4 X on cation sites, in a cell of 48 formula units, as a film at +3% strain: the element X changes", "AlN with 4 Y on cation sites, in a cell of 48 formula units, as a film: the strain changes", "Wurtzites with 4 Y on cation sites, in a cell of 48 formula units, as a film at +3% strain: the host changes", "AlN with n Y on cation sites, in a cell of 48 formula units, as a film at +3% strain: the number n changes"], "method": "Plane-wave PAW DFT in our DFT code, with static nuclei, in a neutral periodic cell of 48 formula units, Al44Y4N48. Structures were searched with the learned potential PET-MAD, which also proposed the steps, and relaxed on r²SCAN+rVV10's forces at the k-point (¼, ¼, ¼). Values in r²SCAN, PBEsol and LDA are each relaxed again in that functional, on its own lattice, and HSE06's are single points on the r²SCAN+rVV10 structures. Energies, gaps and charges are taken on four k-points that include Γ, after a search for lower electronic states, which also tries spin in the main method, and in the others if the gap is narrow. A gap is between the last filled and the first empty level there, a defect's included. The smooth cutoff is centred at 570 eV, or 510 eV in HSE06. The film is a bulk cell with no surfaces, whose plane is held at this strain from the same composition's stress-free wurtzite phase (positive is tensile). Its height is free. The cations are in one fixed quasi-random arrangement. Coordinations are Hoppe's effective ones, with their weighted bond lengths. The layered structure is the wurtzite's own cell, relaxed with each column's mean buckling held at zero, so it needn't be a minimum. Two cells' levels are lined up by the mean electrostatic potential at their N atoms. There is no vibrational, surface or interface energy.", "known_errors": ["The checks against measurements give mean differences, for r²SCAN+rVV10 unless another method is named. Our marks were set beforehand. A value's is in brackets, and changes between compositions or stresses have to be within 50% of their size, with 80% going the right way.", "The lattice constant a, against AlScN and GaScN films: 0.8% off on 13 values (mark 1%); the changes are 31% off; 9 of 9 go the right way. This met our marks.", "The ratio c/a, against AlScN, AlBN, GaScN and ZnMgO films: 0.9% off on 20 values (mark 1.5%); the changes are 33% off; 12 of 12 go the right way. This met our marks.", "The HSE06 gap, against AlScN, AlBN, AlYN and ZnMgO films: 12% off on 13 values (mark 10%); the changes are 39% off; 7 of 8 go the right way. This missed our marks.", "The dopant's share past which rock salt is lower than wurtzite, against where it first appears in films: 33% off on 4 values (mark 25%). This missed our marks. It's 49% against 35 to 40% in AlScN, 37% against 58% in ZnMgO, and 19% against 30% in AlCrN.", "Other dopants weren't checked, nor the effects of vacancies or strain.", "VASP's r²SCAN+rVV10 differs by 1% on 7 energies (of 339 meV per formula unit on average).", "In undoped crystals, on 33 energies (of 350 meV per formula unit on average), the differences from the RPA are 3% for r²SCAN+rVV10, 5% for r²SCAN, 9% for PBEsol, 6% for LDA and 4% for HSE06.", "A doped cell's stress-free phases are searched twice, the second time harder. So a lower form may remain.", "Another quasi-random arrangement of the dopants changed 36 energies between phases by 5% on average, and 27 meV per formula unit at most."], "energy_over_the_wurtzite_phase_meV_per_formula_unit": {"layered hexagonal (held flat)": {"r²SCAN+rVV10": 207.9, "r²SCAN": 215.7, "PBEsol": 172.4, "LDA": 172.4, "HSE06": 204.6, "methods_agree_on_the_sign": "yes"}}, "lowest_of_these": {"r²SCAN+rVV10": "wurtzite", "r²SCAN": "wurtzite", "PBEsol": "wurtzite", "LDA": "wurtzite", "HSE06": "wurtzite"}, "changes": {"from": "AlN with Y on 8.33% of the cation sites, as a (0001) film at 0% biaxial strain", "the layered hexagonal (held flat) phase's energy over the wurtzite phase's, in meV per formula unit": {"r²SCAN+rVV10": -200.1, "r²SCAN": -196.4, "PBEsol": -194.1, "LDA": -202.5, "HSE06": -196.9, "methods_agree_on_the_sign": "yes"}, "the wurtzite phase's gap, in eV": {"r²SCAN+rVV10": -0.31, "r²SCAN": -0.31, "PBEsol": -0.32, "LDA": -0.3, "HSE06": -0.38, "methods_agree_on_the_sign": "yes"}, "the wurtzite phase's last filled and first empty levels, in eV": {"HSE06": [0.15, -0.22]}}, "phases": {"wurtzite": {"search": "PET-MAD relaxed 17 starts, of which 17 kept this phase, and r²SCAN+rVV10 refined 1.", "r²SCAN+rVV10": {"a_A": 3.261, "c_A": 4.908, "c_over_a": 1.505, "mean_u": 0.3947, "least_and_most_buckling_of_a_column_A": [0.34, 0.57], "volume_per_cation_site_A3": 22.61, "by_element": {"Al": {"coordination": 4.0, "bond_A": 1.925, "bader_charge_e": 2.49}, "Y": {"coordination": 4.3, "bond_A": 2.234, "bader_charge_e": 2.0}, "N": {"coordination": 3.8, "bond_A": 1.934, "bader_charge_e": -2.45}}, "mean_stress_in_the_plane_GPa": 11.2}, "r²SCAN": {"a_A": 3.265, "c_A": 4.919}, "PBEsol": {"a_A": 3.269, "c_A": 4.902}, "LDA": {"a_A": 3.244, "c_A": 4.861}, "gap_eV": {"r²SCAN+rVV10": 3.87, "r²SCAN": 3.89, "PBEsol": 3.18, "LDA": 3.42, "HSE06": 4.58}}, "layered hexagonal (held flat)": {"r²SCAN+rVV10": {"a_A": 3.261, "c_A": 4.358, "c_over_a": 1.336, "mean_u": 0.5, "least_and_most_buckling_of_a_column_A": [0.0, 0.0], "volume_per_cation_site_A3": 20.07, "by_element": {"Al": {"coordination": 4.0, "bond_A": 1.903, "bader_charge_e": 2.52}, "Y": {"coordination": 4.8, "bond_A": 2.179, "bader_charge_e": 1.94}, "N": {"coordination": 3.9, "bond_A": 1.911, "bader_charge_e": -2.47}}, "mean_stress_in_the_plane_GPa": -12.3}, "r²SCAN": {"a_A": 3.265, "c_A": 4.369}, "PBEsol": {"a_A": 3.269, "c_A": 4.353}, "LDA": {"a_A": 3.244, "c_A": 4.309}, "gap_eV": {"r²SCAN+rVV10": 3.16, "r²SCAN": 3.2, "PBEsol": 2.68, "LDA": 2.65, "HSE06": 3.9}, "last_filled_and_first_empty_levels'_shifts_from_the_wurtzite_phase_eV": {"HSE06": [1.05, 0.37]}}}, "r²SCAN+rVV10_structure_of_the_wurtzite_phase": {"cell_A": [[9.784, 0.0, 0.0], [0.0, 11.297, 0.0], [0.0, 0.0, 9.817]], "fractional_positions": {"Al": "0.9987 0.0030 0.0003; 0.1645 0.2503 0.9988; 0.0010 0.1662 0.2517; 0.1539 0.4133 0.2456; 0.9930 0.9991 0.5023; 0.1595 0.2526 0.5015; 0.9997 0.1672 0.7501; 0.1615 0.4197 0.7556; 0.9980 0.5010 0.0004; 0.1639 0.7495 0.0006; 0.0034 0.6679 0.2517; 0.1556 0.9152 0.2451; 0.9925 0.4973 0.5023; 0.1578 0.7551 0.5023; 0.0007 0.6658 0.7502; 0.1628 0.9169 0.7580; 0.3320 0.0006 0.0043; 0.5009 0.2462 0.0061; 0.3293 0.1742 0.2469; 0.5101 0.4054 0.2503; 0.5070 0.2426 0.4962; 0.3314 0.1598 0.7556; 0.3316 0.5014 0.0104; 0.4936 0.7542 0.9936; 0.3279 0.6834 0.2482; 0.5042 0.9197 0.2454; 0.5070 0.7544 0.5081; 0.3257 0.6712 0.7536; 0.5007 0.9181 0.7563; 0.6694 0.0004 0.9998; 0.8348 0.2483 0.0007; 0.6712 0.1624 0.2502; 0.8365 0.4091 0.2517; 0.6753 0.9965 0.5012; 0.8336 0.2480 0.5007; 0.6687 0.1585 0.7504; 0.8399 0.4158 0.7525; 0.6698 0.4921 0.0014; 0.8425 0.7549 0.9974; 0.8398 0.9209 0.2509; 0.6806 0.4997 0.5050; 0.8353 0.7508 0.5063; 0.6735 0.6700 0.7544; 0.8361 0.9175 0.7518", "Y": "0.3317 0.9986 0.4847; 0.4991 0.4125 0.7400; 0.3274 0.5046 0.4732; 0.6669 0.6684 0.2362", "N": "0.9992 0.0057 0.1928; 0.1627 0.2505 0.1913; 0.9985 0.1633 0.4477; 0.1367 0.4068 0.4363; 0.0002 0.0016 0.6979; 0.1674 0.2511 0.6989; 0.9999 0.1673 0.9438; 0.1657 0.4176 0.9522; 0.9948 0.5022 0.1934; 0.1622 0.7505 0.1927; 0.9982 0.6627 0.4483; 0.1376 0.9091 0.4365; 0.9996 0.4994 0.6977; 0.1621 0.7546 0.6980; 0.0012 0.6654 0.9434; 0.1643 0.9168 0.9530; 0.3300 0.0034 0.2068; 0.5024 0.2425 0.1985; 0.3301 0.1927 0.4377; 0.5266 0.4065 0.4526; 0.3293 0.9950 0.7135; 0.4997 0.2205 0.6885; 0.3325 0.1671 0.9511; 0.4967 0.4145 0.9668; 0.3328 0.5023 0.2129; 0.4786 0.7646 0.1826; 0.3331 0.7004 0.4414; 0.5275 0.9084 0.4377; 0.3104 0.5124 0.7004; 0.5001 0.7506 0.7052; 0.3298 0.6668 0.9484; 0.5008 0.9210 0.9490; 0.6713 0.9992 0.1927; 0.8366 0.2456 0.1959; 0.6722 0.1603 0.4441; 0.8348 0.4128 0.4459; 0.6700 0.9948 0.6972; 0.8321 0.2489 0.6960; 0.6677 0.1665 0.9460; 0.8360 0.4133 0.9458; 0.6719 0.4765 0.1919; 0.8579 0.7634 0.1891; 0.6692 0.6653 0.4642; 0.8348 0.9147 0.4466; 0.6904 0.5099 0.6985; 0.8378 0.7534 0.7013; 0.6686 0.6668 0.9570; 0.8350 0.9194 0.9445"}}, "run_times": ["one phase's search with PET-MAD, and its r²SCAN+rVV10 relaxations in our DFT code (96 atoms): 152 s on 4 vCPUs (AMD EPYC).", "one phase's search with PET-MAD, and its r²SCAN+rVV10 relaxations in our DFT code (96 atoms): 111 s on 8 vCPUs (AMD EPYC).", "one phase's r²SCAN+rVV10 relaxations in our DFT code as a clamped film, with starts and steps from PET-MAD (96 atoms): 98 s on 8 vCPUs (Intel Xeon).", "one route's r²SCAN+rVV10 relaxations and elastic bands in our DFT code, with starts and steps from PET-MAD (96 atoms): 444 s on 8 vCPUs (AMD EPYC 9755).", "r²SCAN+rVV10 single points in our DFT code, with a search for lower electronic states and Bader charges (96 atoms): 387 s on 8 vCPUs (AMD EPYC 9755).", "the phases, bands and saddle relaxed again in r²SCAN, in our DFT code, with steps from PET-MAD (96 atoms): 317 s on 8 vCPUs (AMD EPYC 9755).", "r²SCAN single points in our DFT code, with a search for lower electronic states (96 atoms): 214 s on 8 vCPUs (AMD EPYC 9755).", "the phases, bands and saddle relaxed again in PBEsol, in our DFT code, with steps from PET-MAD (96 atoms): 246 s on 8 vCPUs (AMD EPYC 9755).", "PBEsol single points in our DFT code, with a search for lower electronic states (96 atoms): 36 s on 8 vCPUs (AMD EPYC 9755).", "the phases, bands and saddle relaxed again in LDA, in our DFT code, with steps from PET-MAD (96 atoms): 234 s on 8 vCPUs (AMD EPYC 9755).", "LDA single points in our DFT code, with a search for lower electronic states (96 atoms): 40 s on 8 vCPUs (AMD EPYC 9755).", "HSE06 single points in our DFT code, with a search for lower electronic states (96 atoms): 23 s on one H100."]}